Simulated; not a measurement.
{"formula": "Ce3PuO7", "space_group": "Cmcm", "property": "orbital make-up of the electronic states", "method": {"name": "r²SCAN+U (U = 1 eV on Ce and 1 eV on Pu), with Löwdin's projections of the states", "program": "dft", "known_error": "We haven't tested it with a U on an f shell, and without a U another choice of orbitals often changes a share by 10 to 60% of itself, and typically moves a centre by 0.1 eV, or by 0.3 for an early metal's d and 0.7 for a metal's p."}, "notes": ["The DFT code projects the states on free atoms' orbitals, made orthogonal by Löwdin's method, and our own script averages over energy, so counts and shares are approximate.", "A shell's centre is the mean energy of the middle 80% of its filled states, over all its element's atoms, and its marks are the means around their 10% and 90% points. Its count includes its share of the bonds, so a formally empty shell has one too.", "What a shell has below the lowest energy that is counted, as in the 2s bands of N, O and F, is left out, so its count can be short.", "Energies are from the Fermi level, and states are counted down to −12 eV. A shell may have gaps between its marks, so its centre is a mean and needn't be a level. Weight in a distant band can pull a mark far out, and the centre too.", "The U lowers the filled states of the shell that it acts on and raises the empty ones, so these figures depend on its size.", "In reality the 5f states of Pu are much changed by spin–orbit coupling and by correlation, which are left out, so their figures are only a rough guide.", "Densities of states are of both spins, and are converged to about 5%, except beside narrow peaks and in dips. Those at the Fermi level are averaged over about 0.1 eV, so beside a steep edge they take in its tail.", "Most metals' empty p shells aren't projected on, so their neighbours' counts and shares take in part of that weight.", "The d shells of Ce and Pu are wide enough to take in part of the neighbours' states, so their weight in the filled states and at the Fermi level can be too high.", "These states are calculated without spin–orbit coupling, which would split Ce 4f.", "The remaining notes are on the crystal's structure and ground state.", "r²SCAN+U can choose the wrong magnetic order, or give one to a crystal that really has none."], "caution": "The crystal's structure or ground state is in some doubt; see the notes after the results.", "structure": {"cell": {"a": 7.854, "b": 11.063, "c": 7.775}, "sites": [["Ce", "4a", 0, 0, 0], ["Ce", "8g", 0.2335, 0.2615, 0.25], ["Pu", "4b", 0, 0.5, 0], ["O", "4c", 0, 0.1353, 0.25], ["O", "4c", 0, 0.3996, 0.25], ["O", "4c", 0, 0.8641, 0.25], ["O", "16h", 0.2184, 0.3746, 0.5263]], "relaxed_in": "r²SCAN+U (U = 1 eV on Ce and 1 eV on Pu)", "starting_structure": "a calculated one from the Alexandria database"}, "values": {"filled_shells": {"Ce 5d": {"electrons_per_atom": 1.2, "centre_eV": -4.46, "lower_mark_eV": -5.3, "upper_mark_eV": -3.2}, "Ce 4f": {"electrons_per_atom": 1.0, "centre_eV": -1.07, "lower_mark_eV": -3.8, "upper_mark_eV": 0.0}, "Pu 6d": {"electrons_per_atom": 1.4, "centre_eV": -4.81, "lower_mark_eV": -5.7, "upper_mark_eV": -3.4}, "Pu 5f": {"electrons_per_atom": 4.8, "centre_eV": -2.32, "lower_mark_eV": -4.4, "upper_mark_eV": -1.4}, "O 2p": {"electrons_per_atom": 4.7, "centre_eV": -3.87, "lower_mark_eV": -5.2, "upper_mark_eV": -2.7}}, "states_at_the_fermi_level_per_eV_per_atom": 1.08, "mean_states_per_eV_per_atom_in_ranges_from_the_fermi_level": {"−1.5 to 0 eV": 0.2, "−0.3 to 0 eV": 0.6, "0 to 0.3 eV": 0.31, "0 to 1.5 eV": 0.5}, "shares_at_the_fermi_level_percent": {"Ce 4f": 95, "Pu 5f": 2, "O 2p": 2, "Ce 5d": 1}, "states_at_the_fermi_level_per_eV_per_atom_of_its_element": {"Ce 5d": 0.025, "Ce 4f": 3.77, "Pu 6d": 0.046, "Pu 5f": 0.2, "O 2p": 0.028}}, "ground_state": {"method": "r²SCAN+U", "program": "dft", "energy_above_hull_meV_per_atom": 32, "magnetic_order": "ferromagnetic", "kind_of_order_is_decided_in_this_method": false}, "notes_on_the_results": {"notes": ["Within 1.5 eV of the Fermi level the density of states, per eV and atom and averaged over about 0.1 eV, is highest (1.46) at the upper end of that range. Unaveraged, it is under 0.002, as in a gap or a very light band, from about −1.22 to −0.17 eV.", "The remaining notes are on the crystal's structure and ground state.", "The ground state's moments on plutonium are the spins alone, without the orbital moments that spin–orbit coupling brings. The real moments on plutonium, and their order, may be quite different, or they may vanish.", "The magnetic order is undecided, since the lowest states are too close to rank with confidence.", "The electrons with a U may settle in several states, and this is the lowest that a search found in this cell.", "The ground state's Fermi level lies less than 0.1 eV below a gap of about 0.5 eV, with 2 holes between them for every 22 atoms.", "The crystal comes out as a metal with its U, which suits insulators: a U favours moments, and an order of charges or orbitals that would open a gap can be missed."]}, "run_times": {"this_property": ["r²SCAN+U single point with density of states (22 atoms, 180 k-points, 900-point k-mesh for the density of states, spin-polarised): 5.0 min on 16 vCPUs (Intel Xeon)."]}}